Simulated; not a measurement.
{"formula": "Ca3Ag2Al", "space_group": "P4/mmm", "property": "relaxed structure and formation energy", "method": {"name": "r²SCAN", "program": "dft", "known_error": "On alloys and other crystals with few anions or none in our tests, it missed measured formation enthalpies by 0.05 eV per atom and volumes by 1.5% on average. Its competing phases and elements may have used any of our builds. Put on one zero, their energies agreed within 0.13 meV per atom in nine of ten, but about one magnetic run in fifty ended in another state."}, "notes": ["A learned potential took the relaxation's first steps, and DFT finished it. No distortion of lower symmetry was looked for, except any that an order of spins or orbitals brings, so the crystal may be unstable against one.", "The hull is built from a list of measured and predicted phases of these elements, in the same method. Most of those were relaxed by a learned potential and then loosely by DFT, which in a few left the potential's cell as it was.", "In our tests the cohesive energies of 22 transition metals missed by 0.4 eV per atom on average, and a compound carries its elements' errors in proportion.", "The states at the Fermi level are averaged over about 0.1 eV.", "A label such as Ca1 counts that element's sites, in the structure's order.", "The formation energy is relative to fcc Ca, fcc Ag and fcc Al.", "Our list of phases has no other structure of this formula, so none was compared."], "structure": {"cell": {"a": 3.609, "c": 11.641}, "sites": [["Ca", "1a", 0, 0, 0], ["Ca", "2g", 0, 0, 0.3273], ["Ag", "2h", 0.5, 0.5, 0.1654], ["Al", "1d", 0.5, 0.5, 0.5]], "relaxed_in": "r²SCAN", "before_relaxation": {"source": "a calculated one from the Alexandria database", "space_group": "P4/mmm", "cell": {"a": 3.681, "c": 11.399}, "sites": [["Ca", "1a", 0, 0, 0], ["Ca", "2g", 0, 0, 0.3328], ["Ag", "2h", 0.5, 0.5, 0.1674], ["Al", "1d", 0.5, 0.5, 0.5]]}}, "values": {"formation_energy_eV_per_atom": -0.25, "energy_above_hull_meV_per_atom": 54, "cohesive_energy_eV_per_atom": 2.85, "band_gap_eV": 0.0, "states_at_fermi_level_per_eV_per_atom": 0.61, "unenhanced_sommerfeld_coefficient_mJ_per_K2_per_mol_of_atoms": 1.43, "density_g_per_cm3": 3.98, "volume_Å3_per_atom": 25.27, "magnetic_order": "none", "dimensions_of_bonding": 3, "is_polar": false, "nearest_neighbours_Å": {"Ca–Ag": 3.17, "Ca–Al": 3.25}, "neighbours": {"Ca1": "8 Ag at 3.20 Å and 4 Ca at 3.61 Å", "Ca2": "4 Ag at 3.17 Å, 4 Al at 3.25 Å and 4 Ca at 3.61 Å", "Ag": "8 Ca (4 at 3.17 and 4 at 3.20 Å) and 4 Ag at 3.61 Å", "Al": "8 Ca at 3.25 Å"}, "shortest_distances_of_other_pairs_Å": {"Al–Al": 3.61, "Ag–Al": 3.9}, "lowest_mixture_of_other_formulas": [{"formula": "Ca5Ag3", "space_group": "I4/mcm", "share_of_atoms": 0.444, "formation_energy_eV_per_atom": -0.257, "structure_is_from": "the Materials Project"}, {"formula": "Ca2AgAl3", "space_group": "P6_3/mmc", "share_of_atoms": 0.333, "formation_energy_eV_per_atom": -0.367, "structure_is_from": "Alexandria"}, {"formula": "CaAg", "space_group": "Cmcm", "share_of_atoms": 0.222, "formation_energy_eV_per_atom": -0.306, "structure_is_from": "the Materials Project"}], "energy_above_that_mixture_meV_per_atom": 54}, "notes_on_the_results": {"notes": ["No lower state came from starting with parallel spins."]}, "run_times": {"relaxation_and_ground_state": ["The learned potential PET-MAD, first guess at the structure, which DFT may not use (6 atoms): 15 s on 4 vCPUs (AMD EPYC).", "r²SCAN single point, 5 runs (6 atoms): from 6 s (196 k-points, light settings) to 13 s (64 k-points, spin-polarised) on 4 vCPUs (AMD EPYC), summing to 50 s.", "r²SCAN relaxation (6 atoms, 256 k-points, 3 steps): 12 s on 4 vCPUs (AMD EPYC).", "r²SCAN relaxation (6 atoms, 588 k-points, 6 steps): 11 s on 16 vCPUs (AMD EPYC).", "r²SCAN single point with band energies (6 atoms, 288 k-points, bands at 149 k-points): 18 s on 4 vCPUs (AMD EPYC).", "Together these used 9.3 vCPU-minutes."]}}